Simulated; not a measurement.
{"subject": "A step of wet etching: the Si–Ge bond of Si(OH)₃–GeH₃, attacked in water by HF₂⁻, with 3 further water molecules", "context": "The cluster is a free molecule that stands for one site of SiGe, with no lattice to hold it. The etchant is met in buffered and dilute HF. Clusters and etchants are crossed systematically, so this needn't be a workable etch, and one step's rate isn't a film's etch rate.", "cluster_smiles": "O[Si:1](O)(O)[GeH3:2]", "etchant_smiles": "[F-:3].F", "numbered_atoms": "1 is the centre, 2 leaves it, and 3 or an atom like it attacks. Protons on N, O, S and halogens are free to move, so the names are of the starting forms.", "total_charge": -1, "method": {"search": "A learned potential (OrbMol-v2), with a correction for the solvent that we fitted to DFT, searched at random for the complexes, intermediates and saddles, with protons passing directly or by way of the other molecules. It kept only paths on which the named etchant breaks the named bond, though a water may bind the centre too, and which leave the cluster's other bonds whole. So an attack by another of the molecules, on another bond or on a capping group may be faster. Most of that search ran on a quicker network that we taught to copy the potential, which then refined the lowest. All structures are closed shells, so no path by way of radicals, or of the solid's own electrons and holes, was searched.", "structures_and_vibrations": "B3LYP-D4 in PySCF, in a C-PCM continuum of water with SMD's radii (but at least 2 Å for metals), then converged the lowest candidates, followed each saddle downhill to both its ends by relaxations in short steps, and gave the vibrations, by differences of its forces. Its basis is def2-SVP on H to F, and def2-TZVP on heavier atoms without the main groups' f functions, with diffuse functions on N, chalcogens and halogens. Every structure, vibration and energy here is from DFT or beyond. ", "energies": "Final energies are single points by PySCF, in the def2-TZVPD basis with density fitting, in SMD's continuum of water at 25 °C, with SMD18's radii for Br and I and at least 2 Å for each metal. Elements past Kr have def2's scalar-relativistic core potentials, and there is no other relativity, no spin–orbit coupling and no counterpoise correction. The second continuum is C-PCM, with 1.2 times the van der Waals radii (1.32 Å for H, and at least 2.4 Å for metals) and no surface tensions. The values in a vacuum are on the same structures. There most ions with two or more negative charges don't bind their last electrons, which only the basis holds in. CCSD(T) is a composite estimate of its basis limit in a vacuum, with ωB97M-V's solvation energy added: Hartree–Fock in quadruple zeta, MP2's correlation extrapolated from triple and quadruple zeta (both by PySCF), and Psi4's DLPNO-CCSD(T) less its local MP2 in triple zeta, with its normal cut-offs, but for a tight one on pairs and looser ones on triples. The bases are jun-cc-pV(n+d)Z for H, B to F and Al to Cl, cc-pwCVnZ for the d block, and aug-cc-pwCVnZ less its highest diffuse shell for the heavier p block, with core potentials from Cu on. The d block's outer cores and the heavier p block's d shells are correlated, and other cores are frozen. On 14 small reactions of ours, the local approximation was 0.014 eV (0.6% of their mean size) from canonical CCSD(T) on average, and at most 0.04 eV (3%), and bound every complex a little too weakly. ωB97M-V was repeated in def2-QZVPPD, as a check of the basis. Psi4 repeated ωB97M-V as a second code, with PCMSolver's IEF-PCM on the same spheres, in the median of five tilings. It began from PySCF's orbitals in a small basis, and took from PySCF SMD's surface tensions and any core potentials' integrals.", "charges_and_bond_orders": "Charges, Wiberg's bond orders (both in intrinsic atomic orbitals) and frontier levels are ωB97M-V's in SMD. Atoms are numbered by their lines in that point's own structure, and angles are in degrees.", "free_energies": "A free energy adds to each method's energy the zero-point and thermal terms of a rigid rotor and harmonic oscillator, with Grimme's free-rotor entropy for soft modes, at 1 mol/L. Each state is the lowest arrangement that was found for it, with no symmetry number or entropy of conformers, so values are for one bond. Changes of conformer and of hydrogen bonds, the moves of protons away from an intermediate's centre or within the reactants' and products' complexes, and a metal's uptake of water are all taken to be fast.", "barriers_and_rates": "The barrier is the largest rise in free energy along the path, from the separate reactants, their complex, or any intermediate that is reached before that rise's top. B3LYP-D4, with estimated thermal terms, judges which minima off the path are so reached. But where such a minimum seemed deep enough to raise the barrier, and its way in lay within about 30 kJ/mol of that top, ωB97M-V at 25 °C settles it for all methods. Every method's barrier is along the path that is lowest by ωB97M-V, which needn't be its own lowest. Rates are Eyring's, with no tunnelling or recrossing. The continuum is that of pure water at 25 °C at every temperature, which is a rough stand-in for a hot or concentrated bath, and its own entropy is counted in the energy. Bringing molecules together costs a gas's entropy here, so a barrier from the separate reactants probably grows too fast with temperature, by roughly 15 kJ/mol in 100 K, and these rates give no reliable activation energy."}, "known_errors": "These calculations missed their check against measurements, in every method. On 31 measured rates of molecules in water, ωB97M-V's barriers are 13 kJ/mol (17%) off on average, which is over a hundredfold in rate. It orders 49 of 53 clearly different pairs of molecules' rates rightly, but its differences are about as far off as the measured ones are large. Against 19 etch rates of Si, Ge and their compounds, each taken as one site's barrier, it's 27 kJ/mol (30%) off, and orders only 16 of 21 clear pairs rightly, so it doesn't predict selectivities. Its 22 activation energies are 30 kJ/mol (51%) too low on average. No molecule tested an oxidation, fluoride's attack on Si, or any bond of Si or Ge but Si–O, and nothing tested HfO₂, ZrO₂, a low-k film or any III–V compound but AlN. For bonds of Ge, ωB97M-V rightly makes SiGe slower than Si in TMAH, but with a barrier 40 kJ/mol (46%) too high. That of Ge in H₂O₂ is 57 (83%) too high, which wrongly makes it slower than Si there, though it really etches far faster. In our own tests, three new searches in place of the one, with an earlier and less thorough way of following them up, moved 102 barriers by 4 kJ/mol (6%) on average, 13 of them by over 10, and by at most 26. Converging and vibrating the structures again in a triple-zeta basis on every atom moved 21 smaller cases' barriers by 1.2 kJ/mol (1.4%) on average, and by at most 4. The forces leave out the grid's response. Adding it, on a finer grid, moved 34 structures' free energies by 0.3 kJ/mol on average (0.4% of a typical barrier), and by at most 3.", "separate_reactants": {"about": "The zero of every level is the cluster alone at 1 mol/L, and the etchant together with its waters at 1 mol/L, each in the continuum. The etchant's waters are arranged as in a further search, for forms with fewer hydrogen bonds, whose softer vibrations lower the free energy. ", "cluster": {"centre": "Si2", "centre's_charge": 1.61, "centre's_neighbours": [{"atoms": "Si2–Ge5", "group": "GeH₃, which leaves", "length_ang": 2.386, "bond_order": 0.88, "charge": 0.12}, {"atoms": "Si2–O1", "group": "OH", "length_ang": 1.647, "bond_order": 0.74, "charge": -0.92, "hydrogen_bonds_accepted": 0, "angle_from_the_leaving_atom": 112}, {"atoms": "Si2–O3", "group": "OH", "length_ang": 1.647, "bond_order": 0.74, "charge": -0.92, "hydrogen_bonds_accepted": 0, "angle_from_the_leaving_atom": 112}, {"atoms": "Si2–O4", "group": "OH", "length_ang": 1.647, "bond_order": 0.74, "charge": -0.92, "hydrogen_bonds_accepted": 0, "angle_from_the_leaving_atom": 112}], "highest_filled_eV": -9.786, "lowest_empty_eV": 0.733}, "etchant_with_its_waters": {"molecules": "HF₂⁻ + 3 H₂O", "highest_filled_eV": -11.33, "imaginary_modes_counted_as_real_per_cm": ["52i"]}}, "mechanism": "associative: the centre takes a new group, and the bond breaks afterwards", "lowest_path_found": [{"point": "the reactants' complex", "molecules": "GeSiH₆O₃ + HF₂⁻ + 3 H₂O", "free_energy_at_25_C_kJ_per_mol": {"ωB97M-V": 20.3, "PBE0-D3(BJ)": 14.8, "r²SCAN-D4": 9.7, "LC-ωPBE-D3(BJ)": 24.6, "ωB97M-V in C-PCM": 11.1}, "energy_without_thermal_terms_by_ωB97M-V_kJ_per_mol": -59.5, "centre": "Si2", "centre's_charge": 1.55, "centre's_neighbours": [{"atoms": "Si2–Ge5", "group": "GeH₃, which leaves", "length_ang": 2.379, "bond_order": 0.9, "charge": 0.15}, {"atoms": "Si2–O1", "group": "OH", "length_ang": 1.639, "bond_order": 0.78, "charge": -0.94, "hydrogen_bonds_accepted": 0, "angle_from_the_leaving_atom": 107}, {"atoms": "Si2–O3", "group": "OH", "length_ang": 1.644, "bond_order": 0.77, "charge": -0.94, "hydrogen_bonds_accepted": 0, "angle_from_the_leaving_atom": 108}, {"atoms": "Si2–O4", "group": "OH", "length_ang": 1.655, "bond_order": 0.73, "charge": -0.92, "hydrogen_bonds_accepted": 1, "angle_from_the_leaving_atom": 113}]}, {"point": "saddle 1", "what": "Between the two ends of its descents, Si2–F6 forms and H19 moves from O10 to F7.", "unstable_mode_per_cm": "104i", "that_mode_mostly_changes": ["Si2–F6"], "free_energy_at_25_C_kJ_per_mol": {"ωB97M-V": 50.0, "PBE0-D3(BJ)": 54.0, "r²SCAN-D4": 44.1, "LC-ωPBE-D3(BJ)": 59.4, "ωB97M-V in C-PCM": 47.2}, "energy_without_thermal_terms_by_ωB97M-V_kJ_per_mol": -27.9, "centre": "Si2", "centre's_charge": 1.57, "centre's_neighbours": [{"atoms": "Si2–Ge5", "group": "GeH₃, which leaves", "length_ang": 2.383, "bond_order": 0.86, "charge": 0.12}, {"atoms": "Si2–O1", "group": "OH", "length_ang": 1.7, "bond_order": 0.65, "charge": -0.95, "hydrogen_bonds_accepted": 0, "angle_from_the_leaving_atom": 97}, {"atoms": "Si2–O3", "group": "OH", "length_ang": 1.665, "bond_order": 0.72, "charge": -0.92, "hydrogen_bonds_accepted": 0, "angle_from_the_leaving_atom": 119}, {"atoms": "Si2–O4", "group": "OH", "length_ang": 1.673, "bond_order": 0.71, "charge": -0.92, "hydrogen_bonds_accepted": 0, "angle_from_the_leaving_atom": 120}, {"atoms": "Si2–F6", "group": "F", "length_ang": 2.118, "bond_order": 0.24, "charge": -0.65, "hydrogen_bonds_accepted": 2, "angle_from_the_leaving_atom": 80}], "other_changing_bonds": [{"atoms": "F7–H19", "length_ang": 1.038, "bond_order": 0.52}, {"atoms": "O10–H19", "length_ang": 1.358, "bond_order": 0.3}]}, {"point": "intermediate 1", "what": "an adduct", "molecules": "GeSiH₆O₃F⁻ + HF + 3 H₂O", "free_energy_at_25_C_kJ_per_mol": {"ωB97M-V": 38.8, "PBE0-D3(BJ)": 40.8, "r²SCAN-D4": 33.3, "LC-ωPBE-D3(BJ)": 46.8, "ωB97M-V in C-PCM": 26.0}, "energy_without_thermal_terms_by_ωB97M-V_kJ_per_mol": -45.0, "centre": "Si2", "centre's_charge": 1.6, "centre's_neighbours": [{"atoms": "Si2–Ge5", "group": "GeH₃, which leaves", "length_ang": 2.401, "bond_order": 0.85, "charge": 0.1}, {"atoms": "Si2–O1", "group": "OH", "length_ang": 1.766, "bond_order": 0.54, "charge": -0.86, "hydrogen_bonds_accepted": 1, "angle_from_the_leaving_atom": 92}, {"atoms": "Si2–O3", "group": "OH", "length_ang": 1.694, "bond_order": 0.68, "charge": -0.88, "hydrogen_bonds_accepted": 1, "angle_from_the_leaving_atom": 121}, {"atoms": "Si2–O4", "group": "OH", "length_ang": 1.697, "bond_order": 0.67, "charge": -0.88, "hydrogen_bonds_accepted": 1, "angle_from_the_leaving_atom": 121}, {"atoms": "Si2–F7", "group": "F", "length_ang": 1.773, "bond_order": 0.44, "charge": -0.67, "hydrogen_bonds_accepted": 0, "angle_from_the_leaving_atom": 86}]}, {"point": "saddle 2", "what": "Between the two ends of its descents, Si2–Ge5 breaks and H19 moves from F7 to O8.", "unstable_mode_per_cm": "110i", "that_mode_mostly_changes": ["Si2–Ge5"], "free_energy_at_25_C_kJ_per_mol": {"ωB97M-V": 48.1, "PBE0-D3(BJ)": 50.8, "r²SCAN-D4": 39.1, "LC-ωPBE-D3(BJ)": 72.9, "ωB97M-V in C-PCM": 40.4}, "energy_without_thermal_terms_by_ωB97M-V_kJ_per_mol": -28.4, "centre": "Si2", "centre's_charge": 1.88, "centre's_neighbours": [{"atoms": "Si2–Ge5", "group": "GeH₃, which leaves", "length_ang": 3.074, "bond_order": 0.3, "charge": -0.33}, {"atoms": "Si2–O1", "group": "OH", "length_ang": 1.648, "bond_order": 0.72, "charge": -0.9, "hydrogen_bonds_accepted": 1, "angle_from_the_leaving_atom": 81}, {"atoms": "Si2–O3", "group": "OH", "length_ang": 1.645, "bond_order": 0.75, "charge": -0.9, "hydrogen_bonds_accepted": 0, "angle_from_the_leaving_atom": 85}, {"atoms": "Si2–O4", "group": "OH", "length_ang": 1.659, "bond_order": 0.71, "charge": -0.88, "hydrogen_bonds_accepted": 1, "angle_from_the_leaving_atom": 83}, {"atoms": "Si2–F6", "group": "F", "length_ang": 1.645, "bond_order": 0.56, "charge": -0.62, "hydrogen_bonds_accepted": 0, "angle_from_the_leaving_atom": 179}], "other_changing_bonds": [{"atoms": "F7–H19", "length_ang": 1.072, "bond_order": 0.48}, {"atoms": "O8–H19", "length_ang": 1.303, "bond_order": 0.34}], "other_imaginary_modes_counted_as_real_per_cm": ["28i"]}, {"point": "intermediate 2", "what": "an intermediate with the bond broken and a new group on the centre", "molecules": "SiH₃O₃F + GeH₃⁻ + HF + 3 H₂O", "free_energy_at_25_C_kJ_per_mol": {"ωB97M-V": 18.3, "PBE0-D3(BJ)": 17.3, "r²SCAN-D4": 5.3, "LC-ωPBE-D3(BJ)": 44.8, "ωB97M-V in C-PCM": 9.3}, "energy_without_thermal_terms_by_ωB97M-V_kJ_per_mol": -52.8, "centre": "Si2", "centre's_charge": 1.99, "centre's_neighbours": [{"atoms": "Si2–Ge5", "group": "GeH₃, which leaves", "length_ang": 4.286, "bond_order": 0, "charge": -0.36}, {"atoms": "Si2–O1", "group": "OH", "length_ang": 1.627, "bond_order": 0.76, "charge": -0.91, "hydrogen_bonds_accepted": 1, "angle_from_the_leaving_atom": 43}, {"atoms": "Si2–O3", "group": "OH", "length_ang": 1.62, "bond_order": 0.79, "charge": -0.94, "hydrogen_bonds_accepted": 0, "angle_from_the_leaving_atom": 145}, {"atoms": "Si2–O4", "group": "OH", "length_ang": 1.623, "bond_order": 0.78, "charge": -0.94, "hydrogen_bonds_accepted": 0, "angle_from_the_leaving_atom": 74}, {"atoms": "Si2–F6", "group": "F", "length_ang": 1.611, "bond_order": 0.61, "charge": -0.59, "hydrogen_bonds_accepted": 0, "angle_from_the_leaving_atom": 106}], "imaginary_modes_counted_as_real_per_cm": ["8i"]}, {"point": "saddle 3", "what": "Between the two ends of its descents, H21 moves from O9 to Ge5.", "unstable_mode_per_cm": "982i", "that_mode_mostly_changes": ["O9–H21", "Ge5–H21"], "free_energy_at_25_C_kJ_per_mol": {"ωB97M-V": 24.8, "PBE0-D3(BJ)": 19.3, "r²SCAN-D4": 0.8, "LC-ωPBE-D3(BJ)": 43.4, "ωB97M-V in C-PCM": 15.7}, "energy_without_thermal_terms_by_ωB97M-V_kJ_per_mol": -45.7, "centre": "Si2", "centre's_charge": 1.99, "centre's_neighbours": [{"atoms": "Si2–Ge5", "group": "GeH₃, which leaves", "length_ang": 4.374, "bond_order": 0, "charge": -0.15}, {"atoms": "Si2–O1", "group": "OH", "length_ang": 1.628, "bond_order": 0.76, "charge": -0.92, "hydrogen_bonds_accepted": 1, "angle_from_the_leaving_atom": 104}, {"atoms": "Si2–O3", "group": "OH", "length_ang": 1.612, "bond_order": 0.81, "charge": -0.95, "hydrogen_bonds_accepted": 0, "angle_from_the_leaving_atom": 65}, {"atoms": "Si2–O4", "group": "OH", "length_ang": 1.626, "bond_order": 0.77, "charge": -0.91, "hydrogen_bonds_accepted": 0, "angle_from_the_leaving_atom": 58}, {"atoms": "Si2–F6", "group": "F", "length_ang": 1.614, "bond_order": 0.61, "charge": -0.59, "hydrogen_bonds_accepted": 0, "angle_from_the_leaving_atom": 147}], "other_changing_bonds": [{"atoms": "Ge5–H21", "length_ang": 1.903, "bond_order": 0.49}, {"atoms": "O9–H21", "length_ang": 1.198, "bond_order": 0.43}]}, {"point": "the products' complex", "molecules": "SiH₃O₃F + GeH₄ + F⁻ + 3 H₂O", "free_energy_at_25_C_kJ_per_mol": {"ωB97M-V": -89.8, "PBE0-D3(BJ)": -77.5, "r²SCAN-D4": -96.3, "LC-ωPBE-D3(BJ)": -77.5, "ωB97M-V in C-PCM": -97.8}, "energy_without_thermal_terms_by_ωB97M-V_kJ_per_mol": -160.0, "centre": "Si2", "centre's_charge": 1.98, "centre's_neighbours": [{"atoms": "Si2–Ge5", "group": "GeH₄, which leaves", "length_ang": 4.17, "bond_order": 0, "charge": 0.38}, {"atoms": "Si2–O1", "group": "OH", "length_ang": 1.625, "bond_order": 0.78, "charge": -0.95, "hydrogen_bonds_accepted": 0}, {"atoms": "Si2–O3", "group": "OH", "length_ang": 1.624, "bond_order": 0.78, "charge": -0.95, "hydrogen_bonds_accepted": 0}, {"atoms": "Si2–O4", "group": "OH", "length_ang": 1.617, "bond_order": 0.79, "charge": -0.96, "hydrogen_bonds_accepted": 0}, {"atoms": "Si2–F6", "group": "F", "length_ang": 1.616, "bond_order": 0.6, "charge": -0.6, "hydrogen_bonds_accepted": 0}]}], "barrier": {"at_25_C_kJ_per_mol": {"ωB97M-V": 50.0, "PBE0-D3(BJ)": 54.0, "r²SCAN-D4": 44.1, "LC-ωPBE-D3(BJ)": 72.9, "ωB97M-V in C-PCM": 47.2}, "range_over_the_methods_kJ_per_mol": 28.8, "that_range_as_percent_of_ωB97M-V's_barrier": 58, "by_ωB97M-V_it_runs": "from the separate reactants to saddle 1", "its_parts_by_ωB97M-V_kJ_per_mol": {"energy_in_a_vacuum": -88.7, "the_continuum": 60.8, "zero_point_energy": 15.2, "thermal_enthalpy": -7.2, "minus_T_times_entropy": 70.0}, "the_same_rise_by_the_structures'_B3LYP-D4_kJ_per_mol": 60.3, "the_same_rise_in_repeats_kJ_per_mol": {"ωB97M-V/def2-QZVPPD": 52.5, "ωB97M-V by Psi4": 49.7}}, "rates": [{"celsius": 25, "barrier_by_ωB97M-V_kJ_per_mol": 50.0, "log10_of_the_rate_per_second_with_1_mol_per_L_of_etchant": {"ωB97M-V": 4.0, "PBE0-D3(BJ)": 3.3, "r²SCAN-D4": 5.1, "LC-ωPBE-D3(BJ)": 0.0, "ωB97M-V in C-PCM": 4.5}, "log10_of_the_dilute_rate_constant_from_the_separate_reactants_by_ωB97M-V_L_per_mol_s": 4.0}, {"celsius": 80, "barrier_by_ωB97M-V_kJ_per_mol": 62.4, "log10_of_the_rate_per_second_with_1_mol_per_L_of_etchant": {"ωB97M-V": 3.6, "PBE0-D3(BJ)": 3.0, "r²SCAN-D4": 4.5, "LC-ωPBE-D3(BJ)": 0.2, "ωB97M-V in C-PCM": 4.0}}], "net_reaction": {"about": "That bond's reaction with the neutral reagent, between separate molecules in the continuum with no explicit water, each at 1 mol/L but for water, which is pure. Against eight measured equilibria, ωB97M-V's net reactions are 28 kJ/mol (109%) too favourable for the four in which HF replaces a borate's OH, and 6 (47%) off on average for the rest. Against the NBS tables (Wagman et al., J. Phys. Chem. Ref. Data 11, Suppl. 2, 1982), ωB97M-V in SMD hydrates a lone HF 14 kJ/mol (43%) too weakly, and a water 4 kJ/mol (16%) too strongly, which by itself makes the side with HF too high.", "smiles": "F + O[Si](O)(O)[GeH3] >> O[Si](O)(O)F + [GeH4]", "free_energy_at_25_C_kJ_per_mol": {"ωB97M-V": -145.7, "PBE0-D3(BJ)": -129.1, "r²SCAN-D4": -145.1, "LC-ωPBE-D3(BJ)": -136.2, "CCSD(T)": -143.8, "ωB97M-V in C-PCM": -147.5}, "energy_without_thermal_terms_by_ωB97M-V_kJ_per_mol": -137.9}, "starts_in_the_search": 8547, "series": ["Si–GeH₃, with OH or GeH₃ on the centre, in which what changes is the number of GeH₃ groups on the centre", "Si–GeH₃, with H or OH on the centre, in which what changes is the number of OH groups on the centre", "Si–GeH₃, with OH or F on the centre, in which what changes is the number of F groups on the centre", "M(OH)₃–M′H₃, in which what changes is the elements M and M′", "Si(OH)₃–GeH₃ with each etchant"], "structures_ang": {"the separate cluster": ["O -0.523 -1.989 -0.038", "Si 0.410 -0.636 0.072", "O 1.190 -0.722 1.519", "O 1.567 -0.769 -1.092", "Ge -0.868 1.366 -0.151", "H -1.134 -2.079 -0.785", "H 0.675 -0.618 2.335", "H 2.160 -0.019 -1.254", "H -1.792 1.560 1.068", "H -1.745 1.314 -1.419", "H 0.060 2.593 -0.255"], "the reactants' complex": ["O -0.516 1.485 1.823", "Si 0.152 1.193 0.354", "O -0.970 0.991 -0.831", "O 1.051 -0.189 0.501", "Ge 1.470 3.088 -0.219", "F -0.320 -2.244 -2.789", "F -1.886 -1.441 -1.306", "O -0.857 -2.236 1.074", "O -2.039 -0.516 2.839", "O 1.985 -1.243 -1.783", "H -1.082 0.781 2.244", "H -1.348 0.088 -0.998", "H 1.436 -0.564 -0.340", "H 2.248 2.832 -1.528", "H 0.607 4.351 -0.429", "H 2.504 3.406 0.882", "H -1.063 -1.882 -2.112", "H -0.059 -1.674 0.983", "H -1.333 -2.067 0.229", "H -1.795 -0.764 3.744", "H -1.674 -1.238 2.265", "H 1.182 -1.606 -2.222", "H 2.306 -0.548 -2.379"], "saddle 1": ["O 2.837 -2.555 -0.465", "Si 1.490 -1.517 -0.445", "O 2.308 -0.082 -0.654", "O 0.730 -2.121 -1.808", "Ge 0.718 -2.114 1.729", "F -0.262 -0.332 -0.348", "F 1.453 2.663 -1.167", "O -2.495 2.854 0.255", "O -2.097 0.416 1.424", "O -0.765 1.881 -1.608", "H 3.373 -2.528 -1.273", "H 1.804 0.746 -0.727", "H -0.108 -1.669 -1.987", "H -0.694 -2.745 1.686", "H 0.610 -0.882 2.658", "H 1.628 -3.133 2.461", "H -2.435 2.006 0.764", "H -3.420 2.917 -0.027", "H 0.472 2.389 -1.371", "H -1.691 0.415 2.304", "H -0.646 0.977 -1.205", "H -1.388 0.086 0.817", "H -1.423 2.327 -1.012"], "intermediate 1": ["O 0.661 -0.178 0.806", "Si -0.379 1.099 0.168", "O -1.758 0.141 0.397", "O 0.369 1.018 -1.352", "Ge 0.346 2.663 1.839", "F 3.027 0.151 1.019", "F -1.413 2.407 -0.437", "O 0.960 -1.284 -2.702", "O -2.214 -2.525 0.024", "O 0.530 -2.692 -0.352", "H 0.572 -1.081 0.408", "H -2.572 0.596 0.133", "H 0.006 1.657 -1.983", "H 1.330 2.126 2.910", "H -0.862 3.238 2.625", "H 1.039 3.899 1.207", "H 2.005 0.025 0.929", "H 1.895 -1.255 -2.955", "H 0.794 -0.428 -2.234", "H -2.078 -1.563 0.211", "H -2.499 -2.908 0.867", "H 0.687 -2.323 -1.253", "H -0.447 -2.782 -0.276"], "saddle 2": ["O 0.703 -1.245 0.310", "Si 0.981 0.043 1.301", "O 2.428 0.133 2.077", "O 0.114 1.429 1.018", "Ge 2.576 0.959 -1.162", "F 0.099 -0.422 2.609", "F -1.526 -2.690 0.820", "O -2.679 -1.096 -0.508", "O -2.651 1.200 0.892", "O -0.547 -0.760 -2.143", "H -0.019 -1.852 0.603", "H 3.156 0.435 1.511", "H 0.433 1.955 0.268", "H 1.719 1.642 -2.318", "H 3.177 -0.216 -2.045", "H 3.827 1.937 -1.255", "H -2.006 -0.901 -1.214", "H -2.735 -0.255 0.028", "H -2.083 -1.984 0.236", "H -1.681 1.336 0.996", "H -2.993 1.118 1.796", "H 0.036 -0.898 -1.363", "H -0.326 0.131 -2.457"], "intermediate 2": ["O 0.745 -0.766 -1.338", "Si -0.750 -0.555 -1.947", "O -0.881 0.928 -2.584", "O -1.927 -0.978 -0.914", "Ge 1.112 -2.917 1.107", "F -0.968 -1.544 -3.200", "F -2.003 0.299 1.409", "O -0.334 3.081 -1.025", "O 0.211 0.440 2.254", "O 1.581 1.445 0.212", "H 0.882 -1.499 -0.647", "H -0.697 1.728 -2.029", "H -1.983 -0.522 -0.039", "H 2.355 -3.821 1.541", "H 1.064 -2.118 2.506", "H 0.001 -3.976 1.548", "H -0.075 3.881 -1.510", "H 0.768 0.846 1.521", "H -1.077 3.355 -0.463", "H -1.010 0.360 1.798", "H 0.547 -0.477 2.353", "H 0.987 2.131 -0.162", "H 1.453 0.680 -0.390"], "saddle 3": ["O 1.137 -1.095 -1.377", "Si -0.452 -1.446 -1.429", "O -1.079 -1.780 0.018", "O -1.254 -0.294 -2.250", "Ge -2.333 1.961 0.567", "F -0.640 -2.752 -2.359", "F 0.349 -1.254 2.037", "O 1.907 1.454 -0.616", "O 0.482 1.217 1.632", "O 2.418 -2.111 0.700", "H 1.696 -1.523 -0.659", "H -0.543 -1.587 0.855", "H -1.652 0.450 -1.756", "H -2.545 1.685 -0.984", "H -3.621 1.222 1.101", "H -2.863 3.447 0.588", "H 1.647 0.603 -1.036", "H 1.053 1.332 0.814", "H 1.529 2.144 -1.183", "H 0.446 0.213 1.824", "H -0.617 1.516 1.257", "H 1.718 -1.799 1.336", "H 3.215 -1.604 0.920"], "the products' complex": ["O 1.268 -1.946 -1.704", "Si 0.031 -0.935 -1.404", "O -0.898 -1.501 -0.198", "O 0.454 0.613 -1.208", "Ge -2.808 2.120 -1.462", "F -0.813 -0.991 -2.781", "F 0.659 1.492 1.136", "O 2.482 -0.134 2.001", "O -1.500 0.217 1.761", "O 2.846 -2.304 0.417", "H -4.168 2.834 -1.573", "H -1.190 -0.886 0.533", "H 0.545 0.999 -0.274", "H -3.039 0.644 -1.104", "H -2.076 2.216 -2.812", "H -1.968 2.797 -0.368", "H 3.299 0.378 2.095", "H 1.880 -2.121 -0.935", "H 1.798 0.518 1.673", "H -1.390 -0.204 2.627", "H -0.680 0.771 1.630", "H 2.556 -3.064 0.944", "H 2.712 -1.514 1.007"]}, "run_times": ["search by a learned potential (OrbMol-v2) plus a model of solvation, 4 runs (11 to 23 atoms): 26 to 1,317 s each on 16 vCPUs (AMD EPYC).", "convergence of saddles, with the descents to their ends, by B3LYP-D4 in C-PCM water, in PySCF, 3 runs (23 atoms): 523 to 580 s each on 8 vCPUs (AMD EPYC).", "relaxation of the lowest candidates by B3LYP-D4 in C-PCM water, in PySCF, 5 runs (23 atoms): 145 to 507 s each on 8 vCPUs (AMD EPYC).", "vibrations by B3LYP-D4 in C-PCM water, in PySCF, 8 runs (23 atoms): 531 to 1,306 s each on 16 vCPUs (AMD EPYC, Intel Xeon).", "def2-TZVPD single points in PySCF, in four functionals in SMD water, and in ωB97M-V also in C-PCM and a vacuum, 14 runs (2 to 23 atoms): 11 to 796 s each on 4 vCPUs (AMD EPYC, Intel Xeon).", "relaxation of the lowest candidates by B3LYP-D4 in C-PCM water, in PySCF, 8 runs (2 to 12 atoms): 12 to 130 s each on 4 vCPUs (AMD EPYC, Intel Xeon).", "vibrations by B3LYP-D4 in C-PCM water, in PySCF, 7 runs (2 to 12 atoms): 7 to 237 s each on 4 vCPUs (AMD EPYC, Intel Xeon).", "search by a learned potential (OrbMol-v2) plus a model of solvation, 3 runs (2 to 8 atoms): 11 to 142 s each on 4 vCPUs (AMD EPYC).", "ωB97M-V/def2-QZVPPD single point in SMD water, in PySCF, 7 runs (23 atoms): 169 to 485 s each on 16 vCPUs (AMD EPYC).", "ωB97M-V/def2-QZVPPD single point in SMD water, in PySCF, 2 runs (11 to 12 atoms): 67 to 76 s each on 4 vCPUs (AMD EPYC)."]}